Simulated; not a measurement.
{"formula": "Ni3MoO4(TeO3)2", "space_group": "P2_12_12_1", "property": "band gap and magnetic moments under pressure", "method": {"name": "r²SCAN+U (U = 2.4 eV on Ni and 2.7 eV on Mo), from cells of slightly less and more volume with the shape and atoms relaxed, at 0 K", "program": "dft", "known_error": "In our tests of r²SCAN on nine mostly stiff crystals without moments, the gap's dE/d ln V was on average 1.0 eV from the measured one and its dE/dP 7 meV per GPa, though a soft crystal's error per GPa can be many times that, and those tests say nothing of a magnet's slopes."}, "notes": ["The slopes leave out spin–orbit coupling, which can change them.", "The remaining notes are on the crystal's structure and ground state.", "In our tests on oxides of divalent Mn or Ni, the gap in r²SCAN with a U was mostly too narrow, by up to 1.8 eV.", "r²SCAN+U can choose the wrong magnetic order, or give one to a crystal that really has none."], "caution": "Some of these results are doubtful; see the notes after them.", "values": {"gap_slope_with_pressure_meV_per_GPa": null, "gap_slope_with_log_volume_eV": null, "least_direct_gap_slope_with_log_volume_eV": null, "log_moment_slope_with_log_volume": 0.03, "hydrostatic_bulk_modulus_GPa": 52.1}, "structure": {"cell": {"a": 4.963, "b": 10.204, "c": 17.629}, "sites": [["Ni", "4a", 0.2003, 0.2182, 0.0669], ["Ni", "4a", 0.2475, 0.0382, 0.2299], ["Ni", "4a", 0.2479, 0.3903, 0.2158], ["Mo", "4a", 0.2041, 0.5139, 0.8975], ["Te", "4a", 0.1918, 0.7216, 0.1839], ["Te", "4a", 0.1935, 0.0323, 0.9183], ["O", "4a", 0.0422, 0.2129, 0.2307], ["O", "4a", 0.0682, 0.6503, 0.6175], ["O", "4a", 0.0717, 0.1442, 0.7154], ["O", "4a", 0.0732, 0.5774, 0.4556], ["O", "4a", 0.0789, 0.4203, 0.7079], ["O", "4a", 0.0772, 0.4421, 0.3183], ["O", "4a", 0.0803, 0.9793, 0.3319], ["O", "4a", 0.0841, 0.9154, 0.6279], ["O", "4a", 0.0991, 0.8415, 0.4712], ["O", "4a", 0.1096, 0.6489, 0.9487]], "relaxed_in": "r²SCAN+U (U = 2.4 eV on Ni and 2.7 eV on Mo)", "starting_structure": "a measured one from the Crystallography Open Database"}, "ground_state": {"method": "r²SCAN+U", "program": "dft", "energy_above_hull_meV_per_atom": 0, "band_gap_eV": 3.12, "band_gap_with_spin_orbit_eV": 3.11, "magnetic_order": "antiferromagnetic"}, "notes_on_the_results": {"notes": ["With 2% less and more volume (steps of 0.02 in ln V), and the shape and atoms relaxed, in the same magnetic order, the pressure changes by +1.08 and −1.00 GPa, which is a bulk modulus of 52.1 GPa. Each 1% of volume changes a by 0.17%, b by 0.35% and c by 0.48%.", "The r²SCAN+U gap changes by −66 meV when squeezed and by +56 meV when stretched. Those make no single slope. The squeezed side alone gives a dE/d ln V of 3.29 eV and the stretched side 2.80, and neither counts as a result.", "The least direct gap changes by −52 meV when squeezed and by +42 meV when stretched. Those make no single slope. The squeezed side alone gives a dE/d ln V of 2.62 eV and the stretched side 2.10, and neither counts as a result.", "The integral of the spin density's size, which is 0.37 μB per atom, changes by −0.06% when squeezed and by +0.06% when stretched, so d ln m/d ln V is 0.03."]}, "run_times": {"this_property": ["r²SCAN+U relaxation in a fixed cell, 6 runs (64 atoms, 48 k-points, spin-polarised): from 10 min (4 steps) to 20 min (6 steps) on 16 vCPUs (Intel Xeon), summing to 92 min.", "r²SCAN+U single point with band energies, 3 runs (64 atoms, 48 k-points, spin-polarised): from 9.2 min (bands at 51 k-points) to 12 min (bands at 53 k-points) on 16 vCPUs (Intel Xeon), summing to 32 min.", "Together these used 33 vCPU-hours."]}}